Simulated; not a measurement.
{"formula": "YScAs2", "space_group": "R-3m", "property": "orbital make-up of the electronic states", "method": {"name": "r²SCAN, with Löwdin's projections of the states", "program": "our DFT code", "known_error": "In our tests on 61 crystals, our DFT code and VASP agreed within 0.05 eV on a centre and 1 point on a share nine times in ten, but another choice of orbitals often changes a share by 10 to 60% of itself, and typically moves a centre by 0.1 eV, or by 0.3 for an early metal's d and 0.7 for a metal's p."}, "notes": ["Our DFT code projects the states on free atoms' orbitals, made orthogonal by Löwdin's method, and our own script averages over energy, so counts and shares are approximate.", "A shell's centre is the mean energy of the middle 80% of its filled states, over all its element's atoms, and its marks are the means around their 10% and 90% points. Its count includes its share of the bonds, so a formally empty shell has one too.", "Energies are from the Fermi level, and states are counted down to −17 eV. A shell may have gaps between its marks, so its centre is a mean and needn't be a level. Weight in a distant band can pull a mark far out, and the centre too.", "Densities of states are of both spins, and are converged to about 5%, except beside narrow peaks and in dips. Those at the Fermi level are averaged over about 0.1 eV, so beside a steep edge they take in its tail.", "The rest of the states lies in shells that aren't named, such as most elements' outer s, or in no orbital, as between the atoms. Most metals' empty p shells aren't projected on, so their neighbours' counts and shares take in part of that weight.", "The d shells of Y and Sc are wide enough to take in part of the neighbours' states, so their weight in the filled states and at the Fermi level can be too high."], "values": {"filled_shells": {"Y 4d": {"electrons_per_atom": 2.0, "centre_eV": null, "lower_mark_eV": null, "upper_mark_eV": -1.3}, "Sc 3d": {"electrons_per_atom": 1.7, "centre_eV": null, "lower_mark_eV": null, "upper_mark_eV": -1.2}, "As 4s": {"electrons_per_atom": 1.6, "centre_eV": -10.51, "lower_mark_eV": -11.1, "upper_mark_eV": -9.8}, "As 4p": {"electrons_per_atom": 4.0, "centre_eV": -2.44, "lower_mark_eV": -3.9, "upper_mark_eV": -1.2}}, "states_at_the_fermi_level_per_eV_per_atom": 0.094, "mean_states_per_eV_per_atom_in_ranges_from_the_fermi_level": {"−1.5 to 0 eV": 0.32, "−0.3 to 0 eV": 0.086, "0 to 0.3 eV": 0.1, "0 to 1.5 eV": 0.24}, "shares_at_the_fermi_level_percent": {"As 4p": 40, "Y 4d": 29, "Sc 3d": 28, "the rest": 3}, "states_at_the_fermi_level_per_eV_per_atom_of_its_element": {"Y 4d": 0.11, "Sc 3d": 0.11, "As 4s": 0.0, "As 4p": 0.075}}, "structure": {"cell": {"a": 3.999, "c": 19.553}, "sites": [["Y", "3a", 0, 0, 0], ["Sc", "3b", 0, 0, 0.5], ["As", "6c", 0, 0, 0.245]], "relaxed_in": "r²SCAN", "starting_structure": "a calculated one from the Alexandria database"}, "ground_state": {"method": "r²SCAN", "program": "our DFT code", "energy_above_hull_meV_per_atom": 17, "magnetic_order": "none"}, "notes_on_the_results": {"notes": ["Part of Y 4d lies far down, among the s bands, which pull its lower mark down to −9.4 eV, and can pull its centre too, which comes out at −3.01 eV, so neither is given as a value.", "Part of Sc 3d lies far down, among the s bands, which pull its lower mark down to −7.0 eV, and can pull its centre too, which comes out at −2.32 eV, so neither is given as a value.", "Within 1.5 eV of the Fermi level the density of states, per eV and atom and averaged over about 0.1 eV, is highest (0.87) at the lower end of that range. Within 1.5 eV of the Fermi level it is lowest (0.085) at −0.20 eV."]}, "run_times": {"this_property": ["Our DFT code, r²SCAN single point with density of states (4 atoms, 10×10×10 k-mesh, 19×19×19 k-mesh for the density of states): 13 s on 16 vCPUs (AMD EPYC)."]}}